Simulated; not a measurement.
{"formula": "RbCuS", "space_group": "Pnma", "property": "orbital make-up of the electronic states", "method": {"name": "r²SCAN+rVV10, with Löwdin's projections of the states", "program": "our DFT code", "known_error": "In our tests on 61 crystals, our DFT code and VASP agreed within 0.05 eV on a centre and 1 point on a share nine times in ten, but another choice of orbitals often changes a share by 10 to 60% of itself, and typically moves a centre by 0.1 eV, or by 0.3 for an early metal's d and 0.7 for a metal's p."}, "notes": ["Our DFT code projects the states on free atoms' orbitals, made orthogonal by Löwdin's method, and our own script averages over energy, so counts and shares are approximate.", "A shell's centre is the mean energy of the middle 80% of its filled states, over all its element's atoms, and its marks are the means around their 10% and 90% points. Its count includes its share of the bonds, so a formally empty shell has one too.", "Energies are from the valence-band top, and states are counted down to −12 eV, or −17 for Rb 4p and S 3p. A shell may have gaps between its marks, so its centre is a mean and needn't be a level. Weight in a distant band can pull a mark far out, and the centre too.", "The shares of the highest filled and the lowest empty state are means over any states that are degenerate with them. Those within 0.3 eV can differ, since a flatter band nearby can outweigh that state.", "These states are calculated without spin–orbit coupling, which would split Rb 4p.", "The remaining notes are on the crystal's structure and ground state.", "r²SCAN+rVV10 puts Cu's and Ag's filled d levels too high, so such a compound's gap is typically 0.6 to 1.1 eV too narrow, and can close."], "caution": "Some of these results are doubtful; see the notes after them.", "values": {"filled_shells": {"Rb 4p": {"electrons_per_atom": 6.0, "centre_eV": -11.14, "lower_mark_eV": -11.3, "upper_mark_eV": -11.0}, "Cu 3d": {"electrons_per_atom": 9.7, "centre_eV": -1.83, "lower_mark_eV": -3.4, "upper_mark_eV": -0.9}, "S 3p": {"electrons_per_atom": 5.2, "centre_eV": -2.69, "lower_mark_eV": -4.5, "upper_mark_eV": -0.6}}, "shares_within_0.3_eV_of_the_valence_band_top_percent": {"Cu 3d": 54, "S 3p": 39, "the rest": 8}, "shares_within_0.3_eV_of_the_conduction_band_bottom_percent": {"S 3p": 5, "Cu 3d": 4, "the rest": 91}, "shares_of_the_highest_filled_state_percent": {"Cu 3d": 63, "S 3p": 28, "the rest": 9}, "shares_of_the_lowest_empty_state_percent": {"S 3p": 1, "the rest": 99}}, "structure": {"cell": {"a": 11.199, "b": 5.297, "c": 6.427}, "sites": [["Rb", "4c", 0.1579, 0.25, 0.4817], ["Cu", "4a", 0, 0, 0], ["S", "4c", 0.4178, 0.25, 0.718]], "relaxed_in": "r²SCAN+rVV10", "starting_structure": "a calculated one, made by putting other elements into a structure from the Materials Project or the Crystallography Open Database and relaxing it with the learned potential PET-OMat"}, "ground_state": {"method": "r²SCAN+rVV10", "program": "our DFT code", "energy_above_hull_meV_per_atom": 29, "magnetic_order": "none"}, "notes_on_the_results": {"notes": ["The highest energy at which Rb 4p holds most of the states is −10.88 eV, and the next band begins 6.15 eV above that.", "The rest of the states lies in shells that aren't named, such as most elements' outer s, or in no orbital, as between the atoms. At the conduction-band bottom it is so large that the named shells are a poor description. Most metals' empty p shells aren't projected on, so their neighbours' counts and shares take in part of that weight.", "The remaining notes are on the crystal's structure and ground state.", "The crystal lies 29 meV per atom above another structure of this formula, one from OQMD in space group Cmcm."]}, "run_times": {"this_property": ["Our DFT code, r²SCAN+rVV10 single point with density of states (12 atoms, 60 k-points, 495-point k-mesh for the density of states): 34 s on 16 vCPUs (Intel Xeon)."]}}